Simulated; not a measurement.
{"formula": "Bi4As2S3", "space_group": "P-3m1", "property": "surface energy and band edges", "of": {"face": "(0 0 0 1)", "termination": "S, with Bi at 1.36 Å beneath it as cut"}, "method": {"name": "r²SCAN+rVV10 on a slab, with HSE06 for the band edges that are marked so", "program": "dft", "known_error": "In our tests on ten faces, ionisation energies were on average 0.4 eV off in HSE06 and 0.8 in r²SCAN, and up to 1.1 and 1.7 too low (MgO), and seven faces' affinities 0.3 and 0.4 eV off on average, and up to 0.9 and 1.2; the surface energy is untested."}, "notes": ["Layers, chains or molecules can stay where the learned potential left them, with forces under the limit, so the outer atoms' moves are unsure.", "The cut breaks no bond between nearest neighbours.", "The slab is bare and stoichiometric. A learned potential (PET-OMat) chose its cut and starting positions, from which r²SCAN+rVV10 relaxed it, with its middle held. A reconstruction may have been missed.", "The remaining notes are on the crystal's structure and ground state.", "Without spin–orbit coupling, the gap in r²SCAN+rVV10 of a compound of Pb, Bi or Po can be far wider than the real one, as it is in PbTe and Bi₂Te₃.", "With spin–orbit coupling a gap in r²SCAN+rVV10 is usually too narrow, so it needn't be nearer the real one than the gap without."], "caution": "Some of these results are doubtful; see the notes after them.", "values": {"surface_energy_J_per_m2": 0.15, "cleavage_energy_meV_per_A2": 18.8, "ionisation_energy_eV": 6.04, "electron_affinity_eV": 5.26, "ionisation_energy_hse06_eV": 6.14, "electron_affinity_hse06_eV": 5.23, "gap_at_face_eV": 0.78, "tensile_surface_stress_averaged_over_directions_N_per_m": 0.2, "outer_atoms_move_out_from_slab_middle_A": {"S": 0.0}}, "structure": {"cell": {"a": 4.109, "c": 16.239}, "sites": [["Bi", "2c", 0, 0, 0.3339], ["Bi", "2d", "1/3", "2/3", 0.1126], ["As", "2d", "1/3", "2/3", 0.7887], ["S", "1a", 0, 0, 0], ["S", "2d", "1/3", "2/3", 0.4179]], "relaxed_in": "r²SCAN+rVV10", "starting_structure": "a calculated one from the Alexandria database", "slab": {"atoms": 18, "thickness_A": 32.5, "surface_cell": {"a": 4.11, "b": 4.11, "gamma": 120.0}}}, "ground_state": {"method": "r²SCAN+rVV10", "program": "dft", "energy_above_hull_meV_per_atom": 60, "magnetic_order": "none"}, "notes_on_the_results": {"notes": ["The values leave out spin–orbit coupling, which takes the crystal's gap from 0.78 to 0.00 eV, and can move both band edges. If it inverts the bands, the real face may have states that cross the gap.", "The remaining notes are on the crystal's structure and ground state.", "The crystal's relaxation moved far from the starting structure.", "Spin–orbit coupling takes the ground state's density of states at the Fermi level from 0.00 to 0.03 per eV per atom."]}, "run_times": {"this_property": ["The learned potential PET-OMat, first guess at the structure, which DFT may not use (9 atoms): 11 s on 4 vCPUs (AMD EPYC).", "The learned potential PET-OMat, screening and relaxations of candidate slabs (at most 128 atoms, 14 faces): 4.2 min on 16 vCPUs (AMD EPYC).", "r²SCAN+rVV10 relaxation in a fixed cell (9 atoms, 36 k-points, cell with vacuum, 4 steps): 14 s on 4 vCPUs (AMD EPYC).", "r²SCAN+rVV10 relaxation in a fixed cell (18 atoms, 36 k-points, cell with vacuum, 2 steps): 10 s on 16 vCPUs (AMD EPYC).", "r²SCAN+rVV10 single point, 4 runs: from 5 s (9 atoms, 16 k-points, cell with vacuum) to 19 s (18 atoms, 49 k-points, cell with vacuum) on 4 vCPUs (AMD EPYC), summing to 44 s.", "r²SCAN+rVV10 single point with band energies (18 atoms, 49 k-points, bands at 16 k-points, cell with vacuum): 9 s on 16 vCPUs (AMD EPYC).", "r²SCAN+rVV10 single point with band energies (9 atoms, 98 k-points, bands at 1 k-point): 9 s on 4 vCPUs (AMD EPYC).", "HSE06 single point with band energies (9 atoms, 98 k-points, bands at 6 k-points): 33 s on 16 vCPUs (AMD EPYC).", "HSE06 single point (9 atoms, 16 k-points, cell with vacuum): 12 s on 16 vCPUs (AMD EPYC).", "Together these used 90 vCPU-minutes."]}}